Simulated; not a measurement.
{"formula": "Sb2S3", "space_group": "Pnma", "property": "a first look at the phonon spectrum and its stability", "method": {"name": "harmonic phonons in a learned potential, starting from the crystal as relaxed in r²SCAN+rVV10", "program": "the learned potential PET-OMat", "settings": {"potential": "PET-OMat"}, "run_in": "PET-OMat", "by_quantity": ["standard entropy: PET-OMat, harmonic, on a structure that the potential relaxed and DFT didn't, at 298 K", "heat capacity: PET-OMat, harmonic, at constant volume, on a structure that the potential relaxed and DFT didn't, at 298 K", "highest phonon at Γ without LO–TO splitting: PET-OMat, harmonic, on a structure that the potential relaxed and DFT didn't"], "in_general": "The potential, and not DFT, relaxes the crystal. Force constants come from moving each atom in a supercell. A potential has no electric fields or spins, so the LO–TO splitting is missing. In PET-MAD, 14 of 217 non-magnetic crystals known at room temperature have imaginary modes, and nine in ten of the stable ones' entropies lie within 8% of measured ones (CRC Handbook; Robie and Hemingway, 1995). The potential gives the forces, and no DFT is run. Our own scripts relax the crystal, and find the force constants and frequencies at the calculated wavevectors. phonopy interpolates, and the scripts sum over its modes.", "caveats": ["The potential has no electric fields, so a polar insulator's LO–TO splitting is missing, and the top of its spectrum may be too low. PET-OMat learned no dispersion forces, so the low modes that move whole layers, chains or molecules are unsure."]}, "notes": ["Dispersion: every mode's frequency in cm⁻¹ along three lines from Γ, in the reciprocal axes of the conventional cell, up to the wave that doubles the primitive cell. A point with * is interpolated. On a superlattice under 10 Å across, a low mode with * can be off by half or more, as one was in HfVGe."], "caution": "Some of these results are doubtful; see the notes after them.", "values": {"has_no_imaginary_phonon_by_a_learned_potential": true, "lowest_optical_phonon_at_Γ_(negative_if_imaginary)_by_a_learned_potential_in_cm⁻¹": 12, "highest_phonon_at_Γ_without_the_LO_shift_by_a_learned_potential_in_cm⁻¹": 331, "lowest_phonon_among_the_waves_that_double_the_cell_(negative_if_imaginary)_by_a_learned_potential_in_cm⁻¹": 9, "most_imaginary_phonon_(negative_or_0_if_there_is_none)_by_a_learned_potential_in_cm⁻¹": 0, "top_of_the_phonon_spectrum_by_a_learned_potential_in_cm⁻¹": 333, "mean_phonon_frequency_by_a_learned_potential_in_cm⁻¹": 160, "ratio_of_the_lowest_phonon_gap's_upper_edge_to_its_lower_(1_if_there_is_no_gap)_by_a_learned_potential": 1, "zero-point_energy_by_a_learned_potential_in_meV_per_atom": 29.8, "vibrational_entropy_at_298_K_by_a_learned_potential_in_J/(K·mol_of_atoms)": 37.6, "harmonic_heat_capacity_at_298_K_by_a_learned_potential_in_J/(K·mol_of_atoms)": 23.4}, "structure": {"cell": {"a": 11.479, "b": 3.842, "c": 11.214}, "sites": [["Sb", "4c", 0.0289, 0.25, 0.1732], ["Sb", "4c", 0.3526, 0.25, 0.965], ["S", "4c", 0.0496, 0.25, 0.6223], ["S", "4c", 0.2046, 0.25, 0.3091], ["S", "4c", 0.376, 0.25, 0.5608]], "relaxed_in": "r²SCAN+rVV10", "starting_structure": "a measured one from the Crystallography Open Database"}, "notes_on_the_results": {"notes": ["Harmonic phonons in the learned potential PET-OMat, which learned PBE, from moving each atom in a supercell at least 7 Å across. The potential itself relaxed the crystal, to 26.28 Å³ per atom (with a 5% longer than in r²SCAN+rVV10), and every value here is for that structure, which DFT didn't relax. The potential has no electric fields, so a polar insulator's LO–TO splitting is missing, and the top of its spectrum may be too low. PET-OMat learned no dispersion forces, so the low modes that move whole layers, chains or molecules are unsure.", "Structure as PET-OMat, and not DFT, relaxed it: {\"group\": \"Pnma\", \"cell\": {\"a\": 12.073, \"b\": 3.878, \"c\": 11.229}, \"sites\": [[\"Sb\", \"4c\", 0.0337, 0.25, 0.1728], [\"Sb\", \"4c\", 0.3585, 0.25, 0.9675], [\"S\", \"4c\", 0.0451, 0.25, 0.625], [\"S\", \"4c\", 0.1994, 0.25, 0.3132], [\"S\", \"4c\", 0.375, 0.25, 0.559]]} Neighbours: Sb1 has 6 S (3 at 2.55 to 2.57 and 3 at 3.13 to 3.23 Å) [SbS₃ trigonal pyramid]. Sb2 has 5 S (1 at 2.48, 2 at 2.69 and 2 at 2.87 Å). S1 has 5 Sb (1 at 2.48, 2 at 2.87 and 2 at 3.13 Å). S2 has 3 Sb (1 at 2.55 and 2 at 2.69 Å). S3 has 3 Sb (2 at 2.57 and 1 at 3.23 Å, the nearest two 98° apart). The shortest Sb–Sb distance is 3.88 Å.", "Stability: no mode is imaginary at the wavevectors that were calculated. Between them the interpolation dips to 17i cm⁻¹ in a few modes, which is probably its own error. But the mode of 9 cm⁻¹ at q = (1/2, 0, 0) is within the calculation's noise of zero, and so might be imaginary. Here q is in the reciprocal axes of the conventional cell.", "At Γ the optical modes are at 12, 27, 29, 37, 40, 42, 44, 48, 51, 52, 53, 55, 55, 67, 75, 76, 82, 97, 104, 110, 114, 114, 117, 119, 119, 142, 145, 173, 177, 177, 180, 193, 197, 198, 200, 200, 201, 209, 211, 217, 218, 240, 241, 244, 245, 256, 258, 272, 285, 288, 295, 296, 299, 307, 308, 325 and 331 cm⁻¹. The whole spectrum's top is 333 cm⁻¹.", "On the zone's boundary, where a wave doubles the cell, the lowest mode at each point is 9 cm⁻¹ at q = (1/2, 0, 0), 21 cm⁻¹ at q = (1/2, 0, 1/2), 23 cm⁻¹ at q = (0, 0, 1/2), 38 cm⁻¹ at q = (0, 1/2, 0), 38 cm⁻¹ at q = (1/2, 1/2, 0), 40 cm⁻¹ at q = (0, 1/2, 1/2) and 40 cm⁻¹ at q = (1/2, 1/2, 1/2). The softest has 74% of its kinetic energy on Sb and 26% on S, and moves the atoms mostly along b. Sb moves furthest.", "The spectrum has no gap wider than 6 cm⁻¹.", "The mean frequency is 160 cm⁻¹. By element it is 97 for Sb and 203 for S. At 298 K the root-mean-square displacement along one axis, averaged over all directions, is 0.262 Å for Sb and 0.228 Å for S. No displacement here counts as a value, and each may be far off, since they rest on the longest waves, which the interpolation makes too soft.", "The zero-point energy is 29.8 meV per atom, and the vibrational free energy, with it, is −34 meV per atom at 298 K, −181 at 600 K and −436 at 1000 K. At 298 K the entropy is 37.6 and the heat capacity at constant volume 23.4 J/(K·mol of atoms), which is 94% of 3R. These leave out anharmonicity, thermal expansion and any part of the electrons or spins.", "Along (ζ, 0, 0), ζ = 0: 0 (×3), 12, 27, 29, 37, 40, 42, 44, 48, 51, 52, 53, 55, 55, 67, 75, 76, 82, 97, 104, 110, 114, 114, 117, 119, 119, 142, 145, 173, 177, 177, 180, 193, 197, 198, 200, 200, 201, 209, 211, 217, 218, 240, 241, 244, 245, 256, 258, 272, 285, 288, 295, 296, 299, 307, 308, 325, 331; ζ = 1/4*: 5, 10, 10, 11, 25, 27, 38, 39, 43, 44, 48, 51, 53, 53, 55, 55, 68, 74, 77, 81, 98, 103, 111, 114, 115, 118, 118, 119, 143, 144, 174, 177, 177, 179, 193, 196, 200, 201, 201, 201, 210, 211, 217, 218, 241, 241, 244, 246, 256, 258, 274, 284, 288, 291, 298, 300, 307, 308, 327, 332; ζ = 1/2: 9 (×2), 19 (×2), 22 (×2), 38 (×2), 43 (×2), 50 (×2), 53 (×2), 55 (×2), 71 (×2), 80 (×2), 100 (×2), 112 (×2), 117 (×2), 119 (×2), 143 (×2), 176 (×2), 177 (×2), 195 (×2), 201 (×4), 210 (×2), 217 (×2), 242 (×2), 246 (×2), 257 (×2), 279 (×2), 289 (×2), 300 (×2), 307 (×2), 332 (×2).", "Along (0, ζ, 0), ζ = 0: as above; ζ = 1/4*: 19, 24, 28, 33, 33, 39, 46, 48, 51, 54, 75, 76, 77, 77, 85, 89, 91, 91, 93, 97, 106, 110, 114, 115, 116, 117, 135, 137, 163, 166, 167, 169, 179, 180, 200, 201, 202, 202, 207, 208, 218, 219, 220, 221, 231, 232, 233, 234, 240, 250, 257, 258, 277, 283, 289, 294, 304, 307, 313, 314; ζ = 1/2: 38 (×2), 38 (×2), 58 (×2), 62 (×2), 71 (×2), 71 (×2), 74 (×2), 76 (×2), 93 (×2), 95 (×2), 112 (×2), 112 (×2), 129 (×2), 129 (×2), 146 (×2), 158 (×2), 190 (×2), 191 (×2), 209 (×2), 209 (×2), 220 (×2), 221 (×2), 233 (×2), 238 (×2), 242 (×2), 247 (×2), 284 (×2), 287 (×2), 308 (×2), 308 (×2).", "Along (0, 0, ζ), ζ = 0: as above; ζ = 1/4*: 12i, 12, 15, 18, 21, 30, 39, 43, 43, 43, 47, 48, 52, 55, 56, 57, 64, 64, 89, 92, 101, 105, 110, 113, 114, 118, 129, 129, 144, 145, 174, 177, 179, 179, 193, 195, 201, 201, 203, 208, 210, 211, 218, 218, 241, 245, 245, 247, 262, 263, 273, 283, 286, 296, 298, 307, 308, 309, 327, 330; ζ = 1/2: 23 (×2), 24 (×2), 26 (×2), 38 (×2), 42 (×2), 46 (×2), 54 (×2), 57 (×2), 58 (×2), 90 (×2), 108 (×2), 116 (×2), 118 (×2), 136 (×2), 145 (×2), 177 (×2), 178 (×2), 193 (×2), 201 (×2), 211 (×4), 218 (×2), 246 (×2), 246 (×2), 268 (×2), 282 (×2), 295 (×2), 303 (×2), 308 (×2), 328 (×2)."], "on_the_method": {"caveats": ["The mode of 9 cm⁻¹ at q = (1/2, 0, 0) is within the calculation's noise of zero, and so might be imaginary.", "Stability: no mode is imaginary at the wavevectors that were calculated. Between them the interpolation dips to 17i cm⁻¹ in a few modes, which is probably its own error. But the mode of 9 cm⁻¹ at q = (1/2, 0, 0) is within the calculation's noise of zero, and so might be imaginary."]}}, "run_times": {"this_calculation": ["The learned potential PET-OMat, relaxation, and finite-displacement phonons in a supercell (160 atoms, 120 displacements): 56 s on 4 vCPUs (AMD EPYC).", "phonopy, phonon spectrum and thermal properties from given force constants (20 atoms): 2 s on 4 vCPUs (Intel Xeon).", "phonopy, phonon dispersion from given force constants (20 atoms): 2 s on 4 vCPUs (Intel Xeon).", "Together these used 4.0 vCPU-minutes."]}}